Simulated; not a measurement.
{"formula": "Mo3Sn", "space_group": "Pm-3n", "property": "phonon-limited electrical resistivity", "method": {"name": "Harmonic phonons and their coupling to the electrons by linear response in PBEsol, with spin–orbit coupling, and then the Boltzmann equation, whose result our own script scales to the converged plasma energy", "program": "dft", "known_error": "In our tests on 16 heavy metals it gave 0.6 to 1.3 times the measured resistivities, and typically 0.85 times."}, "notes": ["The mesh of phonons stands for a supercell 15 Å wide. The electrons' smearing of 0.4 eV, with which the phonons were calculated, can hide a weak charge-density wave. For the sums over the Fermi surface, the phonons and their coupling were interpolated onto a much denser mesh.", "The wire is a square one along an edge of the cubic cell, whose walls scatter every electron diffusely. Wires in other directions may differ: in our two tests on cubic metals, they gave up to 7% more in NiAl, and about twice as much in ReO₃.", "In our tests on 19 superconductors, which were without spin–orbit coupling, λ in PBEsol missed the value inferred from experiment by a factor of 1.4 on average.", "It's in PBEsol since we don't run r²SCAN's linear response with spin–orbit coupling.", "The remaining notes are on the crystal's structure and ground state.", "r²SCAN puts grey tin, the reference for Sn, about 0.1 eV per atom too far below white tin, the metal (against the real difference in Mehl et al., arXiv:2010.07168). So a metal's formation energy can be about 0.1 eV too high for each Sn atom, as our fit to measured intermetallics also finds, with a wide scatter. That changes its energy above the hull only where elemental Sn is a competing phase."], "caution": "Some of these results are doubtful; see the notes after them.", "structure": {"cell": {"a": 5.093}, "sites": [["Mo", "6c", 0.25, 0, 0.5], ["Sn", "2a", 0, 0, 0]], "relaxed_in": "r²SCAN", "starting_structure": "a calculated one from the Materials Project"}, "values": {"resistivity_300K_microohm_cm": 18, "resistivity_rise_300K_percent_per_K": 0.37, "resistivity_77K_microohm_cm": 2.3, "resistivity_of_8nm_wire_along_best_of_three_axes_300K_microohm_cm": 31, "current_weighted_mean_free_path_300K_nm": 5.8, "drude_lifetime_300K_fs": 10, "electronic_thermal_conductivity_by_wiedemann_franz_300K_W_per_m_K": 41, "plasma_energy_eV": 5.2, "root_mean_square_fermi_speed_1e6_m_per_s": 0.53, "states_of_both_spins_at_fermi_level_per_eV_per_atom": 0.58, "electron_phonon_coupling_lambda": 0.44, "transport_electron_phonon_coupling": 0.43, "phonon_energy_below_which_half_of_the_transport_coupling_lies_meV": 22, "phonon_energy_below_which_half_of_the_resistivity_at_77K_lies_meV": 18}, "ground_state": {"method": "r²SCAN", "program": "dft", "energy_above_hull_meV_per_atom": 55, "magnetic_order": "none"}, "notes_on_the_results": {"notes": ["The values aren't for the structure given, but for the one to which it relaxes again in PBEsol without spin–orbit coupling, where its volume is 1.8% smaller.", "In μΩ cm, the resistivity is 1207 times the transport coupling, λ_tr, over the square of the plasma energy in eV, times 0.94 for how fully 300 K excites the phonons, and times 0.98 for the rest: the current favours the states that scatter least, and the bands change within kT of the Fermi level. The rise with temperature and the value at 77 K are by Ziman's formula, which at 77 K lay 10 to 80% above the full Boltzmann equation in our tests.", "The mean free path isn't scaled to the converged plasma energy, and its convergence with the mesh for the Fermi surface wasn't checked. With an eighth of the points on the mesh for the Fermi surface, the resistivity comes out 1% lower, and the wire's differs by 1%. The full mesh's density of states is within 3% of the converged one. The phonons' own mesh wasn't refined. The phonons were calculated directly at none of the wavevectors that would double the primitive cell, so an instability there could be missed."]}, "run_times": {"this_property": ["PBEsol single point, 2 runs (8 atoms): 5 s (5×5×5 k-mesh) and 7 s (686 k-points) on 4 vCPUs (AMD EPYC).", "PBEsol relaxation (8 atoms, 250 k-points, 4 steps): 8 s on 4 vCPUs (AMD EPYC).", "PBEsol+SOC DFPT electron–phonon coupling with its ground state, Boltzmann resistivity and Eliashberg equations (8 atoms, 6×6×6 k-mesh, 3×3×3 q-mesh, 16×16×16 fine k- and q-mesh): 17 min on 60 vCPUs (Intel Xeon).", "Together these used 17 vCPU-hours."]}}